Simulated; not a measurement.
{"formula": "MnHCl3", "space_group": "P-1", "property": "electric field gradients and quadrupole couplings", "method": {"name": "r²SCAN+U+rVV10 (U = 1.7 eV on Mn)", "program": "dft", "known_error": "In our tests on 74 crystals, none a known magnet or with a U, 83 quadrupole couplings lay typically 10% from the measured ones, but small ones can be far off, and in four salts with nearly degenerate d orbitals Fe's Mössbauer splittings were mostly 1.6 to 3 times too large."}, "notes": ["The gradients are for atoms at rest. Vzz is the tensor's principal value of largest size. A coupling is the size of eQVzz/h, for the isotope's tabulated quadrupole moment Q (Stone, IAEA, INDC(NDS)-0833, 2021). A site's number counts its element's sites in the structure's order.", "The gradients are those of the magnetic state, whose order, uneven filling of the orbitals or slight distortion can give a site a gradient or an asymmetry that the structure's symmetry forbids. Where it makes a site's atoms differ, the largest is given. An NQR line leaves out the hyperfine field of that order, which would split it.", "Our tests had no ²H.", "The remaining notes are on the crystal's structure and ground state.", "In our tests on five chlorides and bromides, the gap in r²SCAN with a U was up to 1.5 eV too narrow.", "r²SCAN+U+rVV10 can choose the wrong magnetic order, or give one to a crystal that really has none."], "caution": "The crystal's structure or ground state is in some doubt; see the notes after the results.", "values": {"sites": {"Mn": {"Vzz_1e21_V_per_m2": 2.42, "asymmetry": 0.36, "isotope": "55Mn", "quadrupole_coupling_size_MHz": 19.3, "highest_NQR_line_MHz": 5.65}, "H": {"Vzz_1e21_V_per_m2": 1.82, "asymmetry": 0.02, "isotope": "2H", "quadrupole_coupling_size_MHz": 0.126, "highest_NQR_line_MHz": 0.095}, "Cl1": {"Vzz_1e21_V_per_m2": 25.8, "asymmetry": 0.28, "Vzz_axis": "towards a neighbouring H", "isotope": "35Cl", "quadrupole_coupling_size_MHz": 50.9, "highest_NQR_line_MHz": 25.8}, "Cl2": {"Vzz_1e21_V_per_m2": -2.17, "asymmetry": 0.34, "Vzz_axis": "at 59° to its shortest bond (to Mn)", "isotope": "35Cl", "quadrupole_coupling_size_MHz": 4.29, "highest_NQR_line_MHz": 2.19}, "Cl3": {"Vzz_1e21_V_per_m2": -5.77, "asymmetry": 0.49, "Vzz_axis": "at 60° to the line to its nearest atom, an H", "isotope": "35Cl", "quadrupole_coupling_size_MHz": 11.4, "highest_NQR_line_MHz": 5.92}}}, "structure": {"cell": {"a": 3.663, "b": 7.065, "c": 8.661, "alpha": 71.65, "beta": 87.46, "gamma": 76.67}, "sites": [["Mn", "2i", 0.182, 0.1903, 0.3327], ["H", "2i", 0.2963, 0.3532, 0.9183], ["Cl", "2i", 0.1368, 0.2139, 1.0197], ["Cl", "2i", 0.1996, 0.0809, 0.6412], ["Cl", "2i", 0.4309, 0.5562, 0.7053]], "relaxed_in": "r²SCAN+U+rVV10 (U = 1.7 eV on Mn)", "starting_structure": "a calculated one from the Alexandria database"}, "ground_state": {"method": "r²SCAN+U+rVV10", "program": "dft", "energy_above_hull_meV_per_atom": 26, "magnetic_order": "antiferromagnetic"}, "notes_on_the_results": {"notes": ["By Löwdin's projections, Cl1's p orbital along the axis of Vzz holds 1.44 electrons, and the two across it 1.96 each on average; Cl2's p orbital along the axis of Vzz holds 1.90 electrons, and the two across it 1.87 each on average; Cl3's p orbital along the axis of Vzz holds 1.93 electrons, and the two across it 1.84 each on average. These counts move charge from anions to cations, so they compare only between sites with like neighbours, and to about 0.03 electron. In our tests such counts followed large changes of a gradient, but not always those of about 10%.", "The remaining notes are on the crystal's structure and ground state.", "The crystal's relaxation moved far from the starting structure."]}, "run_times": {"this_property": ["r²SCAN+U+rVV10 single point with electric field gradients (20 atoms, 112 k-points, spin-polarised): 36 s on 16 vCPUs (Intel Xeon).", "r²SCAN+U+rVV10 single point (20 atoms, 112 k-points, spin-polarised): 37 s on 16 vCPUs (Intel Xeon).", "Together these used 19 vCPU-minutes."]}}